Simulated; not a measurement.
{"material": "TiGa₃ on Ge(110)", "family": "metallic compounds on silicon and germanium", "design": {"semiconductor": "Ge", "face": "(110)", "contact": "TiGa3"}, "name": "TiGa₃ on Ge(110)", "semiconductor": "Ge", "semiconductor_face": "(110)", "contact": "TiGa3", "contact_structure": "relaxed from COD 1533859", "contact_space_group": "I4/mmm", "spin": "none, so any magnetic order is left out", "terminating_element": null, "segregated_element": null, "method": "Periodic cells of alternating semiconductor and contact, each with two interfaces and its own orientation of the contact, which takes the strain. The learned potential PET-MAD chose each cell's endings and arrangement. Our DFT code then relaxed all but the semiconductor's middle in r²SCAN (PAW, 480 eV). A barrier joins r²SCAN's Fermi level to the bulk's HSE06 band edges through the electrostatic potential in that middle, with spin–orbit coupling in the valence edge. It and the interface energy are means of the cell's two interfaces. The interface energy is against the bulk semiconductor and the strained contact, whose strain energy is the learned potential's, at the chemical potentials given, which are in the middle of any range that is left free, and against the pure element for any added atoms. That with no reservoir has each cell at the potentials that favour it least, of those that the two crystals allow. A relaxation has settled once its forces are under 0.12 eV/Å and the next step promises under 0.03 eV, or once they are under 0.35 eV/Å and two steps have gained under 0.03 eV.", "check_against_measurements": {"summary": "This method failed its comparison with measurements on such contacts. Against published barriers of 12 compound contacts on Si and Ge, half of them sputtered nitrides and most with one reading, it was 0.30 eV off (root mean square). The difference between two contacts was 0.36 eV off, which is worse than the 0.26 eV of predicting none, and had the right sign in only 7 of 18 pairs that differ by 0.2 eV or more. Three of the nitrides, including the worst miss, had an amorphous layer at the interface, which the calculation lacks, but it fails without them too. SiGe and interface energies are unchecked. So these values are this method's, and aren't known to be a real contact's.", "properties": {}}, "known_limit": "In the comparison with measurements, six of the seven contacts on Ge whose electron barriers were calculated under 0.35 eV measure 0.49 to 0.60 eV. So a low calculated electron barrier on Ge, or a high one for holes, is probably not a real contact's.", "notes": ["every interface is clean and at 0 K; the search lets the outer 3 to 4 Å of each crystal mix, which for a reactive metal can take up most or all of the contact, as that may be only 11 Å thick", "the search is short and can miss the lowest arrangement, and the barriers have no image lowering or band bending", "the k-mesh is shifted to leave out the zone's centre, so states at a band's very edge aren't sampled; a negative barrier means that the Fermi level lies in the band, and its size is rough", "VASP supplied the band edges' small steps from the k-mesh to the true extrema, and the spin–orbit shift"], "caution": "Some of these results are doubtful; see the notes after them.", "electron_barrier_eV": 0.57, "hole_barrier_eV": 0.09, "hse06_band_gap_eV": 0.65, "interface_energy_J_per_m2": 0.96, "interface_energy_with_no_reservoir_J_per_m2": 1.22, "values_are": "means over the cells", "cells_without_a_result": 0, "barrier_standard_error_eV": 0.08, "barrier_standard_error_is": "from the 0.14 eV by which such a contact's cells usually scatter", "chemical_potentials_against_the_elements_eV": {"Ge": 0.0, "Ti": -0.8, "Ga": -0.27}, "cells": [{"contact_face": "(001)", "contact_strains_percent": [6.7, 0.6], "area_angstrom2": 91.1, "formula": "Ga65Ge105Ti18", "electron_barrier_eV": 0.69, "hole_barrier_eV": -0.04, "interface_energy_J_per_m2": 0.96, "k_mesh": [6, 2, 1], "largest_force_eV_per_angstrom": 0.082, "relaxation_settled": true, "thickest_mixed_layer_angstrom": 0.3, "contact_atoms": 83, "contact_atoms_over_3.6_angstrom_from_the_semiconductors": 56, "structure_from_the_learned_potential": {"lattice_angstrom": [[0.0, 5.676, 0.0], [-16.053, 0.0, 0.0], [8.017, -0.031, 41.363]], "species": ["Ga", "Ga", "Ga", "Ga", "Ga", "Ga", "Ti", "Ti", "Ti", "Ti", "Ti", "Ti", "Ge", "Ga", "Ga", "Ga", "Ga", "Ga", "Ga", "Ga", "Ga", "Ga", "Ga", "Ga", "Ge", "Ge", "Ge", "Ge", "Ge", "Ge", "Ge", "Ge", "Ge", "Ge", "Ge", "Ge", "Ge", "Ge", "Ge", "Ge", "Ge", "Ge", "Ge", "Ge", "Ge", "Ge", "Ge", "Ge", "Ge", "Ge", "Ge", "Ge", "Ge", "Ge", "Ge", "Ge", "Ge", "Ge", "Ge", "Ge", "Ge", "Ge", "Ge", "Ge", "Ge", "Ge", "Ge", "Ge", "Ge", "Ge", "Ge", "Ge", "Ge", "Ge", "Ge", "Ge", "Ge", "Ge", "Ge", "Ge", "Ge", "Ge", "Ge", "Ge", "Ge", "Ge", "Ge", "Ge", "Ge", "Ge", "Ge", "Ge", "Ge", "Ge", "Ge", "Ge", "Ge", "Ge", "Ge", "Ge", "Ge", "Ge", "Ge", "Ge", "Ge", "Ge", "Ge", "Ge", "Ge", "Ge", "Ge", "Ge", "Ge", "Ge", "Ge", "Ge", "Ge", "Ge", "Ge", "Ge", "Ge", "Ge", "Ge", "Ge", "Ge", "Ge", "Ge", "Ge", "Ga", "Ga", "Ga", "Ga", "Ga", "Ga", "Ga", "Ga", "Ga", "Ga", "Ga", "Ga", "Ti", "Ti", "Ti", "Ti", "Ti", "Ti", "Ga", "Ga", "Ga", "Ga", "Ga", "Ga", "Ga", "Ga", "Ga", "Ga", "Ga", "Ga", "Ga", "Ga", "Ga", "Ga", "Ga", "Ga", "Ti", "Ti", "Ti", "Ti", "Ti", "Ti", "Ga", "Ga", "Ga", "Ga", "Ga", "Ga", "Ga", "Ga", "Ga", "Ga", "Ga", "Ga", "Ga", "Ga", "Ga", "Ga", "Ga", "Ga"], "cartesian_positions_angstrom": [[-7.364, 0.751, -16.633], [-12.705, 0.732, -16.596], [-2.011, 0.826, -16.537], [-4.663, 3.631, -16.494], [-15.387, 3.629, -16.413], [-10.025, 3.537, -16.304], [-2.007, 3.656, -16.42], [-12.703, 3.558, -16.402], [-7.345, 3.578, -16.418], [-4.679, 0.825, -16.432], [-15.396, 0.823, -16.392], [-10.031, 0.652, -16.383], [-6.03, 5.056, -14.636], [-14.028, 5.022, -14.53], [-3.328, 2.218, -14.45], [-8.674, 2.093, -14.418], [-0.729, 2.2, -14.42], [-11.365, 2.074, -14.393], [-0.675, 5.129, -14.392], [-3.342, 5.12, -14.383], [-11.442, 5.079, -14.338], [-14.002, 2.034, -14.337], [-6.056, 2.044, -14.338], [-8.617, 5.112, -14.312], [-10.056, 2.698, -12.116], [-3.942, 4.283, -12.106], [-0.03, 4.316, -12.11], [-1.976, 2.695, -12.099], [-14.032, 2.918, -12.053], [-6.026, 2.918, -12.05], [-11.972, 4.31, -12.026], [-8.125, 4.271, -12.03], [-6.016, 1.421, -10.086], [-14.043, 1.438, -10.068], [-4.0, 5.675, -10.06], [-16.045, 5.684, -10.05], [-10.033, 1.396, -10.032], [-1.996, 1.387, -10.035], [-8.034, 5.681, -10.03], [-12.035, 0.02, -10.015], [-6.014, 2.818, -8.045], [-2.005, 2.842, -8.041], [-14.048, 2.827, -8.033], [-10.029, 2.844, -8.039], [-4.018, 4.261, -8.043], [0.009, 4.261, -8.039], [-8.013, 4.256, -8.029], [-12.045, 4.256, -8.026], [-14.047, 1.419, -6.02], [-10.033, 1.419, -6.02], [-6.02, 1.419, -6.02], [-2.007, 1.419, -6.02], [-12.04, 0.0, -6.02], [-8.027, 0.0, -6.02], [-4.013, 0.0, -6.02], [0.0, 0.0, -6.02], [-12.04, 4.257, -4.013], [-8.027, 4.257, -4.013], [-4.013, 4.257, -4.013], [0.0, 4.257, -4.013], [-10.033, 2.838, -4.013], [-6.02, 2.838, -4.013], [-2.007, 2.838, -4.013], [-14.047, 2.838, -4.013], [-10.033, 1.419, -2.007], [-6.02, 1.419, -2.007], [-2.007, 1.419, -2.007], [-14.047, 1.419, -2.007], [-8.027, 0.0, -2.007], [-4.013, 0.0, -2.007], [0.0, 0.0, -2.007], [-12.04, 0.0, -2.007], [-8.027, 4.257, 0.0], [-4.013, 4.257, 0.0], [0.0, 4.257, 0.0], [-12.04, 4.257, 0.0], [-6.02, 2.838, 0.0], [-2.007, 2.838, 0.0], [-14.047, 2.838, 0.0], [-10.033, 2.838, 0.0], [-6.02, 1.419, 2.007], [-2.007, 1.419, 2.007], [-14.047, 1.419, 2.007], [-10.033, 1.419, 2.007], [-4.013, 0.0, 2.007], [0.0, 0.0, 2.007], [-12.04, 0.0, 2.007], [-8.027, 0.0, 2.007], [-4.013, 4.257, 4.013], [0.0, 4.257, 4.013], [-12.04, 4.257, 4.013], [-8.027, 4.257, 4.013], [-2.007, 2.838, 4.013], [-14.047, 2.838, 4.013], [-10.033, 2.838, 4.013], [-6.02, 2.838, 4.013], [-2.007, 1.419, 6.02], [-14.047, 1.419, 6.02], [-10.033, 1.419, 6.02], [-6.02, 1.419, 6.02], [0.0, 0.0, 6.02], [-12.04, 0.0, 6.02], [-8.027, 0.0, 6.02], [-4.013, 0.0, 6.02], [-4.024, 4.254, 8.026], [0.006, 4.254, 8.026], [-12.046, 4.26, 8.041], [-8.024, 4.261, 8.042], [-6.028, 2.824, 8.036], [-14.044, 2.824, 8.036], [-2.009, 2.842, 8.039], [-10.036, 2.838, 8.043], [-4.01, 0.012, 10.02], [-0.011, 0.013, 10.02], [-10.037, 1.383, 10.037], [-2.011, 1.398, 10.034], [-12.041, 5.673, 10.059], [-8.032, 5.674, 10.061], [-6.024, 1.421, 10.065], [-14.048, 1.422, 10.064], [-3.95, 4.285, 12.023], [-0.078, 4.289, 12.023], [-6.015, 2.896, 12.049], [-14.067, 2.899, 12.047], [-10.038, 2.691, 12.105], [-12.011, 4.289, 12.111], [-8.067, 4.292, 12.115], [-2.014, 2.695, 12.127], [-14.094, 2.005, 14.324], [-5.982, 2.003, 14.329], [-3.423, 5.045, 14.333], [-0.609, 5.044, 14.333], [-11.359, 5.114, 14.383], [-8.721, 5.113, 14.389], [-0.668, 2.043, 14.393], [-3.36, 2.04, 14.396], [-8.745, 2.178, 14.424], [-11.336, 2.181, 14.428], [-6.018, 4.987, 14.515], [-14.068, 4.988, 14.516], [-12.707, 0.789, 16.385], [-7.373, 0.791, 16.389], [-2.014, 0.613, 16.365], [-15.39, 3.527, 16.391], [-4.689, 3.527, 16.393], [-10.038, 3.626, 16.41], [-2.014, 3.488, 16.323], [-7.369, 3.602, 16.433], [-12.71, 3.601, 16.429], [-10.04, 0.8, 16.56], [-15.394, 0.698, 16.596], [-4.687, 0.698, 16.604], [-0.693, 2.157, 18.54], [-3.33, 4.933, 18.537], [-6.032, 2.168, 18.554], [-8.688, 4.992, 18.549], [-11.381, 2.181, 18.559], [-14.041, 4.967, 18.563], [-14.043, 2.172, 18.546], [-0.693, 4.941, 18.536], [-3.332, 2.161, 18.548], [-6.033, 4.969, 18.576], [-8.688, 2.179, 18.566], [-11.38, 4.992, 18.546], [-15.395, 0.734, 20.667], [-2.016, 3.568, 20.67], [-4.687, 0.73, 20.678], [-7.361, 3.57, 20.677], [-10.037, 0.726, 20.674], [-12.717, 3.57, 20.664], [-15.398, 3.568, 20.671], [-2.015, 0.724, 20.685], [-4.685, 3.565, 20.69], [-7.363, 0.736, 20.694], [-10.037, 3.577, 20.687], [-12.714, 0.737, 20.667], [-0.696, 4.945, 22.804], [-3.333, 2.161, 22.808], [-6.032, 4.966, 22.786], [-8.688, 2.176, 22.796], [-11.37, 5.0, 22.79], [-14.045, 2.169, 22.775], [-14.04, 4.976, 22.754], [-0.703, 2.188, 22.796], [-3.331, 4.941, 22.817], [-6.032, 2.173, 22.807], [-8.687, 4.996, 22.814], [-11.372, 2.159, 22.775]]}, "structure_relaxed_in_r2scan": {"lattice_angstrom": [[0.0, 5.676, 0.0], [-16.053, 0.0, 0.0], [8.026, -0.031, 41.348]], "species": ["Ga", "Ga", "Ga", "Ga", "Ga", "Ga", "Ti", "Ti", "Ti", "Ti", "Ti", "Ti", "Ge", "Ga", "Ga", "Ga", "Ga", "Ga", "Ga", "Ga", "Ga", "Ga", "Ga", "Ga", "Ge", "Ge", "Ge", "Ge", "Ge", "Ge", "Ge", "Ge", "Ge", "Ge", "Ge", "Ge", "Ge", "Ge", "Ge", "Ge", "Ge", "Ge", "Ge", "Ge", "Ge", "Ge", "Ge", "Ge", "Ge", "Ge", "Ge", "Ge", "Ge", "Ge", "Ge", "Ge", "Ge", "Ge", "Ge", "Ge", "Ge", "Ge", "Ge", "Ge", "Ge", "Ge", "Ge", "Ge", "Ge", "Ge", "Ge", "Ge", "Ge", "Ge", "Ge", "Ge", "Ge", "Ge", "Ge", "Ge", "Ge", "Ge", "Ge", "Ge", "Ge", "Ge", "Ge", "Ge", "Ge", "Ge", "Ge", "Ge", "Ge", "Ge", "Ge", "Ge", "Ge", "Ge", "Ge", "Ge", "Ge", "Ge", "Ge", "Ge", "Ge", "Ge", "Ge", "Ge", "Ge", "Ge", "Ge", "Ge", "Ge", "Ge", "Ge", "Ge", "Ge", "Ge", "Ge", "Ge", "Ge", "Ge", "Ge", "Ge", "Ge", "Ge", "Ge", "Ge", "Ga", "Ga", "Ga", "Ga", "Ga", "Ga", "Ga", "Ga", "Ga", "Ga", "Ga", "Ga", "Ti", "Ti", "Ti", "Ti", "Ti", "Ti", "Ga", "Ga", "Ga", "Ga", "Ga", "Ga", "Ga", "Ga", "Ga", "Ga", "Ga", "Ga", "Ga", "Ga", "Ga", "Ga", "Ga", "Ga", "Ti", "Ti", "Ti", "Ti", "Ti", "Ti", "Ga", "Ga", "Ga", "Ga", "Ga", "Ga", "Ga", "Ga", "Ga", "Ga", "Ga", "Ga", "Ga", "Ga", "Ga", "Ga", "Ga", "Ga"], "cartesian_positions_angstrom": [[-7.357, 0.743, -16.666], [-12.708, 0.741, -16.663], [-2.023, 0.816, -16.555], [-4.68, 3.644, -16.442], [-15.388, 3.635, -16.358], [-10.027, 3.544, -16.236], [-2.008, 3.681, -16.389], [-12.699, 3.554, -16.368], [-7.35, 3.585, -16.383], [-4.688, 0.819, -16.444], [-15.419, 0.842, -16.388], [-10.03, 0.637, -16.389], [-6.029, 5.106, -14.588], [-14.015, 5.083, -14.587], [-3.323, 2.199, -14.467], [-8.684, 2.078, -14.428], [-0.748, 2.178, -14.404], [-11.37, 2.042, -14.396], [-0.675, 5.152, -14.346], [-3.324, 5.166, -14.332], [-11.466, 5.097, -14.313], [-13.986, 2.046, -14.319], [-6.07, 2.058, -14.336], [-8.614, 5.122, -14.283], [-10.047, 2.648, -12.087], [-3.945, 4.293, -12.07], [-0.033, 4.328, -12.061], [-1.967, 2.69, -12.083], [-14.039, 2.921, -12.034], [-6.018, 2.918, -12.035], [-11.946, 4.285, -12.013], [-8.14, 4.256, -12.015], [-6.022, 1.406, -10.084], [-14.038, 1.435, -10.061], [-3.99, 5.685, -10.037], [-16.054, 5.704, -10.026], [-10.035, 1.366, -10.008], [-1.999, 1.411, -9.999], [-8.035, 5.656, -10.014], [-12.037, -0.006, -10.004], [-6.016, 2.809, -8.046], [-2.004, 2.864, -8.024], [-14.045, 2.824, -8.03], [-10.031, 2.844, -8.037], [-4.024, 4.257, -8.035], [0.015, 4.261, -8.032], [-8.01, 4.242, -8.018], [-12.051, 4.245, -8.015], [-14.047, 1.419, -6.02], [-10.033, 1.419, -6.02], [-6.02, 1.419, -6.02], [-2.007, 1.419, -6.02], [-12.04, 0.0, -6.02], [-8.027, 0.0, -6.02], [-4.013, 0.0, -6.02], [0.0, 0.0, -6.02], [-12.04, 4.257, -4.013], [-8.027, 4.257, -4.013], [-4.013, 4.257, -4.013], [0.0, 4.257, -4.013], [-10.033, 2.838, -4.013], [-6.02, 2.838, -4.013], [-2.007, 2.838, -4.013], [-14.047, 2.838, -4.013], [-10.033, 1.419, -2.007], [-6.02, 1.419, -2.007], [-2.007, 1.419, -2.007], [-14.047, 1.419, -2.007], [-8.027, 0.0, -2.007], [-4.013, 0.0, -2.007], [0.0, 0.0, -2.007], [-12.04, 0.0, -2.007], [-8.027, 4.257, 0.0], [-4.013, 4.257, 0.0], [0.0, 4.257, 0.0], [-12.04, 4.257, 0.0], [-6.02, 2.838, 0.0], [-2.007, 2.838, 0.0], [-14.047, 2.838, 0.0], [-10.033, 2.838, 0.0], [-6.02, 1.419, 2.007], [-2.007, 1.419, 2.007], [-14.047, 1.419, 2.007], [-10.033, 1.419, 2.007], [-4.013, 0.0, 2.007], [0.0, 0.0, 2.007], [-12.04, 0.0, 2.007], [-8.027, 0.0, 2.007], [-4.013, 4.257, 4.013], [0.0, 4.257, 4.013], [-12.04, 4.257, 4.013], [-8.027, 4.257, 4.013], [-2.007, 2.838, 4.013], [-14.047, 2.838, 4.013], [-10.033, 2.838, 4.013], [-6.02, 2.838, 4.013], [-2.007, 1.419, 6.02], [-14.047, 1.419, 6.02], [-10.033, 1.419, 6.02], [-6.02, 1.419, 6.02], [0.0, 0.0, 6.02], [-12.04, 0.0, 6.02], [-8.027, 0.0, 6.02], [-4.013, 0.0, 6.02], [-4.027, 4.246, 8.018], [0.01, 4.246, 8.019], [-12.053, 4.26, 8.034], [-8.016, 4.259, 8.034], [-6.024, 2.82, 8.034], [-14.046, 2.82, 8.034], [-2.009, 2.843, 8.04], [-10.035, 2.862, 8.025], [-4.011, -0.008, 10.012], [-0.009, -0.007, 10.011], [-10.036, 1.407, 10.0], [-2.01, 1.373, 10.018], [-12.031, 5.69, 10.036], [-8.041, 5.69, 10.035], [-6.02, 1.421, 10.064], [-14.052, 1.421, 10.063], [-3.927, 4.274, 12.017], [-0.095, 4.276, 12.016], [-6.02, 2.904, 12.034], [-14.055, 2.906, 12.032], [-10.033, 2.684, 12.083], [-11.998, 4.299, 12.069], [-8.072, 4.304, 12.072], [-2.011, 2.656, 12.105], [-14.114, 2.016, 14.314], [-5.971, 2.018, 14.318], [-3.44, 5.072, 14.316], [-0.591, 5.073, 14.316], [-11.36, 5.149, 14.339], [-8.721, 5.146, 14.344], [-0.671, 2.022, 14.411], [-3.36, 2.02, 14.412], [-8.756, 2.171, 14.426], [-11.322, 2.168, 14.425], [-6.0, 5.043, 14.586], [-14.084, 5.043, 14.578], [-12.695, 0.814, 16.392], [-7.386, 0.815, 16.398], [-2.017, 0.604, 16.385], [-15.401, 3.529, 16.372], [-4.682, 3.528, 16.376], [-10.041, 3.654, 16.384], [-2.015, 3.506, 16.237], [-7.369, 3.612, 16.363], [-12.713, 3.61, 16.354], [-10.04, 0.791, 16.566], [-15.395, 0.714, 16.653], [-4.689, 0.714, 16.661], [-0.703, 2.181, 18.545], [-3.332, 4.935, 18.535], [-6.044, 2.184, 18.539], [-8.694, 4.973, 18.532], [-11.382, 2.182, 18.554], [-14.043, 4.952, 18.574], [-14.033, 2.187, 18.523], [-0.702, 4.943, 18.528], [-3.329, 2.182, 18.552], [-6.039, 4.951, 18.587], [-8.695, 2.175, 18.56], [-11.385, 4.966, 18.526], [-15.401, 0.744, 20.656], [-2.017, 3.576, 20.668], [-4.687, 0.739, 20.68], [-7.366, 3.551, 20.679], [-10.036, 0.707, 20.664], [-12.707, 3.563, 20.658], [-15.396, 3.572, 20.661], [-2.016, 0.727, 20.672], [-4.684, 3.563, 20.678], [-7.365, 0.725, 20.678], [-10.036, 3.562, 20.67], [-12.714, 0.731, 20.658], [-0.693, 4.937, 22.807], [-3.318, 2.182, 22.806], [-6.039, 4.944, 22.773], [-8.704, 2.179, 22.798], [-11.374, 4.976, 22.795], [-14.05, 2.184, 22.771], [-14.036, 4.971, 22.742], [-0.694, 2.172, 22.789], [-3.325, 4.93, 22.817], [-6.045, 2.182, 22.818], [-8.692, 4.98, 22.817], [-11.383, 2.168, 22.777]]}}, {"contact_face": "(001)", "contact_strains_percent": [6.7, 0.6], "area_angstrom2": 91.1, "formula": "Ga66Ge104Ti18", "electron_barrier_eV": 0.44, "hole_barrier_eV": 0.21, "interface_energy_J_per_m2": 1.06, "k_mesh": [4, 2, 1], "largest_force_eV_per_angstrom": 0.049, "relaxation_settled": true, "thickest_mixed_layer_angstrom": 0.0, "contact_atoms": 84, "contact_atoms_over_3.6_angstrom_from_the_semiconductors": 60, "structure_from_the_learned_potential": {"lattice_angstrom": [[8.027, 0.0, 0.0], [0.0, 11.351, 0.0], [3.999, -1.886, 41.296]], "species": ["Ga", "Ga", "Ga", "Ga", "Ga", "Ga", "Ti", "Ti", "Ti", "Ti", "Ti", "Ti", "Ga", "Ga", "Ga", "Ga", "Ga", "Ga", "Ga", "Ga", "Ga", "Ga", "Ga", "Ga", "Ge", "Ge", "Ge", "Ge", "Ge", "Ge", "Ge", "Ge", "Ge", "Ge", "Ge", "Ge", "Ge", "Ge", "Ge", "Ge", "Ge", "Ge", "Ge", "Ge", "Ge", "Ge", "Ge", "Ge", "Ge", "Ge", "Ge", "Ge", "Ge", "Ge", "Ge", "Ge", "Ge", "Ge", "Ge", "Ge", "Ge", "Ge", "Ge", "Ge", "Ge", "Ge", "Ge", "Ge", "Ge", "Ge", "Ge", "Ge", "Ge", "Ge", "Ge", "Ge", "Ge", "Ge", "Ge", "Ge", "Ge", "Ge", "Ge", "Ge", "Ge", "Ge", "Ge", "Ge", "Ge", "Ge", "Ge", "Ge", "Ge", "Ge", "Ge", "Ge", "Ge", "Ge", "Ge", "Ge", "Ge", "Ge", "Ge", "Ge", "Ge", "Ge", "Ge", "Ge", "Ge", "Ge", "Ge", "Ge", "Ge", "Ge", "Ge", "Ge", "Ge", "Ge", "Ge", "Ge", "Ge", "Ge", "Ge", "Ge", "Ge", "Ge", "Ge", "Ge", "Ga", "Ga", "Ga", "Ga", "Ga", "Ga", "Ga", "Ga", "Ga", "Ga", "Ga", "Ga", "Ti", "Ti", "Ti", "Ti", "Ti", "Ti", "Ga", "Ga", "Ga", "Ga", "Ga", "Ga", "Ga", "Ga", "Ga", "Ga", "Ga", "Ga", "Ga", "Ga", "Ga", "Ga", "Ga", "Ga", "Ti", "Ti", "Ti", "Ti", "Ti", "Ti", "Ga", "Ga", "Ga", "Ga", "Ga", "Ga", "Ga", "Ga", "Ga", "Ga", "Ga", "Ga", "Ga", "Ga", "Ga", "Ga", "Ga", "Ga"], "cartesian_positions_angstrom": [[7.084, 1.662, -16.495], [3.071, 1.662, -16.494], [2.962, 5.446, -16.494], [6.976, 5.446, -16.494], [3.017, 9.229, -16.391], [7.03, 9.229, -16.39], [1.008, 3.553, -16.379], [5.021, 3.553, -16.379], [4.906, 7.283, -16.332], [0.893, 7.283, -16.332], [1.124, 11.172, -16.333], [5.137, 11.172, -16.333], [3.017, 3.555, -14.515], [7.03, 3.555, -14.515], [1.007, 9.228, -14.494], [5.02, 9.228, -14.494], [0.929, 5.447, -14.268], [1.09, 1.654, -14.27], [4.942, 5.447, -14.269], [5.103, 1.654, -14.27], [2.86, 7.271, -14.25], [6.873, 7.271, -14.25], [7.182, 11.185, -14.249], [3.169, 11.185, -14.249], [1.96, 2.767, -12.104], [5.974, 2.767, -12.104], [4.065, 4.333, -12.104], [0.051, 4.333, -12.104], [6.085, 8.46, -12.088], [2.072, 8.46, -12.088], [3.96, 9.993, -12.086], [7.973, 9.992, -12.086], [2.084, 1.418, -10.047], [6.098, 1.418, -10.047], [5.947, 7.09, -10.043], [7.954, 5.683, -10.046], [3.941, 5.684, -10.046], [1.934, 7.09, -10.043], [4.091, 11.364, -10.041], [0.078, 11.363, -10.042], [6.017, 8.512, -8.032], [6.027, 2.836, -8.034], [2.014, 2.836, -8.034], [2.004, 8.512, -8.032], [8.025, 4.259, -8.035], [4.012, 4.259, -8.036], [4.02, 9.935, -8.034], [8.033, 9.935, -8.034], [6.02, 7.095, -6.02], [6.02, 1.419, -6.02], [2.007, 7.095, -6.02], [2.007, 1.419, -6.02], [0.0, 0.0, -6.02], [0.0, 5.676, -6.02], [4.013, 0.0, -6.02], [4.013, 5.676, -6.02], [0.0, 9.932, -4.013], [0.0, 4.257, -4.013], [4.013, 9.932, -4.013], [4.013, 4.257, -4.013], [2.007, 2.838, -4.013], [2.007, 8.514, -4.013], [6.02, 2.838, -4.013], [6.02, 8.514, -4.013], [2.007, 1.419, -2.007], [2.007, 7.095, -2.007], [6.02, 1.419, -2.007], [6.02, 7.095, -2.007], [4.013, 5.676, -2.007], [4.013, 0.0, -2.007], [0.0, 5.676, -2.007], [0.0, 0.0, -2.007], [4.013, 4.257, 0.0], [4.013, 9.932, 0.0], [0.0, 4.257, 0.0], [0.0, 9.932, 0.0], [6.02, 8.514, 0.0], [6.02, 2.838, 0.0], [2.007, 8.514, 0.0], [2.007, 2.838, 0.0], [6.02, 7.095, 2.007], [6.02, 1.419, 2.007], [2.007, 7.095, 2.007], [2.007, 1.419, 2.007], [0.0, 0.0, 2.007], [0.0, 5.676, 2.007], [4.013, 0.0, 2.007], [4.013, 5.676, 2.007], [0.0, 9.932, 4.013], [0.0, 4.257, 4.013], [4.013, 9.932, 4.013], [4.013, 4.257, 4.013], [2.007, 2.838, 4.013], [2.007, 8.514, 4.013], [6.02, 2.838, 4.013], [6.02, 8.514, 4.013], [2.007, 1.419, 6.02], [2.007, 7.095, 6.02], [6.02, 1.419, 6.02], [6.02, 7.095, 6.02], [4.013, 5.676, 6.02], [4.013, 0.0, 6.02], [0.0, 5.676, 6.02], [0.0, 0.0, 6.02], [4.018, 4.258, 8.035], [8.031, 4.258, 8.035], [8.02, 9.934, 8.036], [4.006, 9.933, 8.036], [2.001, 2.835, 8.034], [6.014, 2.834, 8.034], [2.009, 8.51, 8.035], [6.022, 8.511, 8.035], [4.089, 5.685, 10.045], [0.075, 5.685, 10.045], [1.924, 1.408, 10.043], [7.944, 11.354, 10.049], [5.938, 1.408, 10.043], [3.931, 11.354, 10.048], [6.095, 7.091, 10.048], [2.082, 7.091, 10.048], [3.951, 4.307, 12.087], [7.964, 4.307, 12.086], [6.076, 2.777, 12.088], [2.063, 2.778, 12.088], [0.042, 10.001, 12.105], [4.056, 10.002, 12.105], [1.956, 8.439, 12.106], [5.969, 8.439, 12.106], [7.176, 5.512, 14.246], [3.163, 5.512, 14.246], [6.863, 1.585, 14.248], [2.85, 1.585, 14.248], [0.923, 11.114, 14.268], [1.077, 7.328, 14.267], [4.936, 11.114, 14.268], [5.09, 7.328, 14.267], [0.993, 3.544, 14.492], [5.006, 3.544, 14.492], [3.008, 9.221, 14.52], [7.022, 9.221, 14.52], [1.116, 5.493, 16.326], [5.129, 5.493, 16.326], [0.889, 1.602, 16.327], [4.902, 1.602, 16.327], [1.001, 9.221, 16.378], [5.014, 9.221, 16.378], [7.023, 3.551, 16.395], [3.009, 3.551, 16.395], [6.972, 11.113, 16.508], [2.959, 11.113, 16.508], [3.062, 7.332, 16.512], [7.075, 7.332, 16.512], [4.994, 11.115, 18.519], [5.042, 7.337, 18.522], [5.014, 3.56, 18.475], [0.98, 11.115, 18.519], [1.029, 7.337, 18.522], [1.001, 3.56, 18.475], [7.001, 1.682, 18.515], [7.024, 9.224, 18.561], [7.036, 5.423, 18.525], [2.988, 1.682, 18.516], [3.011, 9.224, 18.561], [3.023, 5.424, 18.525], [2.994, 3.56, 20.636], [3.005, 11.124, 20.646], [3.016, 7.331, 20.66], [7.008, 3.56, 20.636], [7.019, 11.124, 20.646], [7.029, 7.331, 20.66], [5.007, 1.67, 20.632], [5.024, 9.226, 20.683], [5.014, 5.447, 20.661], [0.994, 1.67, 20.632], [1.011, 9.226, 20.683], [1.001, 5.447, 20.661], [3.005, 1.669, 22.738], [3.029, 9.215, 22.778], [2.99, 5.466, 22.773], [7.018, 1.669, 22.738], [7.042, 9.215, 22.778], [7.003, 5.466, 22.773], [4.984, 3.556, 22.777], [5.036, 11.132, 22.776], [5.014, 7.335, 22.822], [0.971, 3.556, 22.777], [1.022, 11.132, 22.776], [1.001, 7.335, 22.822]]}, "structure_relaxed_in_r2scan": {"lattice_angstrom": [[8.027, 0.0, 0.0], [0.0, 11.351, 0.0], [4.005, -1.886, 41.314]], "species": ["Ga", "Ga", "Ga", "Ga", "Ga", "Ga", "Ti", "Ti", "Ti", "Ti", "Ti", "Ti", "Ga", "Ga", "Ga", "Ga", "Ga", "Ga", "Ga", "Ga", "Ga", "Ga", "Ga", "Ga", "Ge", "Ge", "Ge", "Ge", "Ge", "Ge", "Ge", "Ge", "Ge", "Ge", "Ge", "Ge", "Ge", "Ge", "Ge", "Ge", "Ge", "Ge", "Ge", "Ge", "Ge", "Ge", "Ge", "Ge", "Ge", "Ge", "Ge", "Ge", "Ge", "Ge", "Ge", "Ge", "Ge", "Ge", "Ge", "Ge", "Ge", "Ge", "Ge", "Ge", "Ge", "Ge", "Ge", "Ge", "Ge", "Ge", "Ge", "Ge", "Ge", "Ge", "Ge", "Ge", "Ge", "Ge", "Ge", "Ge", "Ge", "Ge", "Ge", "Ge", "Ge", "Ge", "Ge", "Ge", "Ge", "Ge", "Ge", "Ge", "Ge", "Ge", "Ge", "Ge", "Ge", "Ge", "Ge", "Ge", "Ge", "Ge", "Ge", "Ge", "Ge", "Ge", "Ge", "Ge", "Ge", "Ge", "Ge", "Ge", "Ge", "Ge", "Ge", "Ge", "Ge", "Ge", "Ge", "Ge", "Ge", "Ge", "Ge", "Ge", "Ge", "Ge", "Ge", "Ge", "Ga", "Ga", "Ga", "Ga", "Ga", "Ga", "Ga", "Ga", "Ga", "Ga", "Ga", "Ga", "Ti", "Ti", "Ti", "Ti", "Ti", "Ti", "Ga", "Ga", "Ga", "Ga", "Ga", "Ga", "Ga", "Ga", "Ga", "Ga", "Ga", "Ga", "Ga", "Ga", "Ga", "Ga", "Ga", "Ga", "Ti", "Ti", "Ti", "Ti", "Ti", "Ti", "Ga", "Ga", "Ga", "Ga", "Ga", "Ga", "Ga", "Ga", "Ga", "Ga", "Ga", "Ga", "Ga", "Ga", "Ga", "Ga", "Ga", "Ga"], "cartesian_positions_angstrom": [[7.088, 1.649, -16.52], [3.075, 1.649, -16.52], [2.951, 5.453, -16.516], [6.964, 5.453, -16.516], [3.013, 9.225, -16.378], [7.027, 9.225, -16.378], [1.004, 3.551, -16.39], [5.017, 3.551, -16.39], [4.914, 7.284, -16.303], [0.901, 7.284, -16.303], [1.114, 11.168, -16.308], [5.128, 11.168, -16.308], [3.014, 3.551, -14.58], [7.027, 3.551, -14.58], [1.007, 9.226, -14.498], [5.02, 9.226, -14.498], [0.888, 5.431, -14.253], [1.127, 1.669, -14.254], [4.902, 5.431, -14.253], [5.14, 1.669, -14.254], [2.819, 7.235, -14.232], [6.832, 7.235, -14.232], [7.222, 11.218, -14.234], [3.209, 11.218, -14.234], [1.964, 2.77, -12.082], [5.978, 2.77, -12.083], [4.063, 4.33, -12.082], [0.05, 4.33, -12.082], [6.098, 8.448, -12.071], [2.084, 8.448, -12.071], [3.943, 10.007, -12.07], [7.956, 10.007, -12.071], [2.107, 1.42, -10.032], [6.12, 1.42, -10.032], [5.922, 7.089, -10.032], [7.931, 5.681, -10.032], [3.917, 5.681, -10.032], [1.909, 7.089, -10.032], [4.115, 11.364, -10.03], [0.102, 11.363, -10.03], [6.015, 8.514, -8.03], [6.026, 2.842, -8.028], [2.013, 2.842, -8.028], [2.002, 8.514, -8.03], [8.022, 4.256, -8.029], [4.009, 4.256, -8.029], [4.021, 9.934, -8.031], [8.034, 9.934, -8.031], [6.02, 7.095, -6.02], [6.02, 1.419, -6.02], [2.007, 7.095, -6.02], [2.007, 1.419, -6.02], [0.0, 0.0, -6.02], [0.0, 5.676, -6.02], [4.013, 0.0, -6.02], [4.013, 5.676, -6.02], [0.0, 9.932, -4.013], [0.0, 4.257, -4.013], [4.013, 9.932, -4.013], [4.013, 4.257, -4.013], [2.007, 2.838, -4.013], [2.007, 8.514, -4.013], [6.02, 2.838, -4.013], [6.02, 8.514, -4.013], [2.007, 1.419, -2.007], [2.007, 7.095, -2.007], [6.02, 1.419, -2.007], [6.02, 7.095, -2.007], [4.013, 5.676, -2.007], [4.013, 0.0, -2.007], [0.0, 5.676, -2.007], [0.0, 0.0, -2.007], [4.013, 4.257, 0.0], [4.013, 9.932, 0.0], [0.0, 4.257, 0.0], [0.0, 9.932, 0.0], [6.02, 8.514, 0.0], [6.02, 2.838, 0.0], [2.007, 8.514, 0.0], [2.007, 2.838, 0.0], [6.02, 7.095, 2.007], [6.02, 1.419, 2.007], [2.007, 7.095, 2.007], [2.007, 1.419, 2.007], [0.0, 0.0, 2.007], [0.0, 5.676, 2.007], [4.013, 0.0, 2.007], [4.013, 5.676, 2.007], [0.0, 9.932, 4.013], [0.0, 4.257, 4.013], [4.013, 9.932, 4.013], [4.013, 4.257, 4.013], [2.007, 2.838, 4.013], [2.007, 8.514, 4.013], [6.02, 2.838, 4.013], [6.02, 8.514, 4.013], [2.007, 1.419, 6.02], [2.007, 7.095, 6.02], [6.02, 1.419, 6.02], [6.02, 7.095, 6.02], [4.013, 5.676, 6.02], [4.013, 0.0, 6.02], [0.0, 5.676, 6.02], [0.0, 0.0, 6.02], [4.018, 4.257, 8.031], [8.031, 4.257, 8.031], [8.02, 9.93, 8.029], [4.006, 9.93, 8.029], [1.998, 2.837, 8.03], [6.012, 2.837, 8.03], [2.011, 8.516, 8.028], [6.024, 8.516, 8.028], [4.111, 5.685, 10.03], [0.098, 5.685, 10.03], [1.903, 1.41, 10.031], [7.925, 11.354, 10.032], [5.916, 1.41, 10.031], [3.911, 11.354, 10.032], [6.116, 7.093, 10.032], [2.102, 7.093, 10.032], [3.936, 4.327, 12.069], [7.949, 4.327, 12.069], [6.09, 2.769, 12.07], [2.076, 2.769, 12.07], [0.041, 10.004, 12.083], [4.054, 10.004, 12.083], [1.956, 8.444, 12.083], [5.97, 8.444, 12.083], [7.21, 5.54, 14.23], [3.197, 5.54, 14.23], [6.827, 1.558, 14.232], [2.814, 1.558, 14.232], [0.883, 11.107, 14.254], [1.115, 7.344, 14.254], [4.896, 11.107, 14.254], [5.128, 7.344, 14.254], [0.999, 3.55, 14.495], [5.012, 3.55, 14.495], [3.006, 9.227, 14.577], [7.02, 9.227, 14.577], [1.106, 5.492, 16.301], [5.119, 5.492, 16.301], [0.892, 1.61, 16.306], [4.905, 1.61, 16.307], [1.003, 9.226, 16.387], [5.016, 9.226, 16.387], [7.02, 3.552, 16.374], [3.006, 3.552, 16.375], [6.958, 11.128, 16.519], [2.945, 11.128, 16.519], [3.069, 7.323, 16.514], [7.082, 7.323, 16.514], [4.981, 11.109, 18.527], [5.048, 7.341, 18.526], [5.01, 3.56, 18.507], [0.968, 11.109, 18.527], [1.035, 7.341, 18.526], [0.997, 3.56, 18.507], [6.998, 1.695, 18.514], [7.024, 9.223, 18.558], [7.036, 5.413, 18.52], [2.985, 1.695, 18.514], [3.01, 9.223, 18.558], [3.023, 5.413, 18.52], [2.995, 3.559, 20.653], [3.006, 11.122, 20.654], [3.018, 7.332, 20.655], [7.008, 3.559, 20.653], [7.019, 11.121, 20.654], [7.031, 7.332, 20.655], [5.004, 1.667, 20.646], [5.021, 9.225, 20.661], [5.013, 5.446, 20.652], [0.991, 1.667, 20.646], [1.008, 9.225, 20.661], [1.0, 5.446, 20.652], [3.002, 1.668, 22.752], [3.026, 9.196, 22.796], [2.989, 5.479, 22.79], [7.015, 1.668, 22.752], [7.039, 9.196, 22.796], [7.003, 5.479, 22.79], [4.976, 3.55, 22.784], [5.043, 11.133, 22.784], [5.014, 7.332, 22.801], [0.963, 3.55, 22.784], [1.029, 11.133, 22.784], [1.001, 7.332, 22.801]]}}, {"contact_face": "(112)", "contact_strains_percent": [6.7, 4.7], "area_angstrom2": 91.1, "formula": "Ga52Ge120Ti14", "electron_barrier_eV": 0.56, "hole_barrier_eV": 0.09, "interface_energy_J_per_m2": 0.86, "rough_electron_barriers_at_the_semiconductors_upper_and_lower_faces_from_the_field_in_its_middle_eV": [0.66, 0.47], "k_mesh": [6, 2, 1], "largest_force_eV_per_angstrom": 0.116, "relaxation_settled": true, "thickest_mixed_layer_angstrom": 0.0, "contact_atoms": 66, "contact_atoms_over_3.6_angstrom_from_the_semiconductors": 48, "structure_from_the_learned_potential": {"lattice_angstrom": [[0.0, 5.676, 0.0], [-16.053, 0.0, 0.0], [-7.227, 2.661, 43.274]], "species": ["Ga", "Ga", "Ga", "Ga", "Ga", "Ga", "Ga", "Ti", "Ga", "Ti", "Ti", "Ga", "Ga", "Ga", "Ga", "Ga", "Ti", "Ti", "Ga", "Ga", "Ga", "Ga", "Ge", "Ge", "Ge", "Ge", "Ge", "Ge", "Ge", "Ge", "Ge", "Ge", "Ge", "Ge", "Ge", "Ge", "Ge", "Ge", "Ge", "Ge", "Ge", "Ge", "Ge", "Ge", "Ge", "Ge", "Ge", "Ge", "Ge", "Ge", "Ge", "Ge", "Ge", "Ge", "Ge", "Ge", "Ge", "Ge", "Ge", "Ge", "Ge", "Ge", "Ge", "Ge", "Ge", "Ge", "Ge", "Ge", "Ge", "Ge", "Ge", "Ge", "Ge", "Ge", "Ge", "Ge", "Ge", "Ge", "Ge", "Ge", "Ge", "Ge", "Ge", "Ge", "Ge", "Ge", "Ge", "Ge", "Ge", "Ge", "Ge", "Ge", "Ge", "Ge", "Ge", "Ge", "Ge", "Ge", "Ge", "Ge", "Ge", "Ge", "Ge", "Ge", "Ge", "Ge", "Ge", "Ge", "Ge", "Ge", "Ge", "Ge", "Ge", "Ge", "Ge", "Ge", "Ge", "Ge", "Ge", "Ge", "Ge", "Ge", "Ge", "Ge", "Ge", "Ge", "Ge", "Ge", "Ge", "Ge", "Ge", "Ge", "Ge", "Ge", "Ge", "Ge", "Ge", "Ge", "Ge", "Ge", "Ge", "Ge", "Ga", "Ga", "Ga", "Ga", "Ga", "Ga", "Ga", "Ga", "Ga", "Ga", "Ga", "Ti", "Ti", "Ti", "Ga", "Ga", "Ga", "Ga", "Ga", "Ga", "Ga", "Ga", "Ga", "Ga", "Ga", "Ga", "Ga", "Ga", "Ga", "Ti", "Ti", "Ti", "Ga", "Ga", "Ga", "Ga", "Ga", "Ga", "Ga", "Ga", "Ga", "Ti", "Ti", "Ti"], "cartesian_positions_angstrom": [[-7.9, 5.368, -18.468], [-7.961, 2.412, -18.458], [-13.272, 5.07, -18.481], [-2.56, 2.206, -18.437], [-2.679, 5.162, -18.424], [-13.276, 2.104, -18.323], [-15.961, 0.718, -18.418], [-10.577, 3.759, -18.406], [-5.31, 0.962, -18.275], [-5.307, 3.826, -18.359], [-15.939, 3.561, -18.332], [-10.685, 0.887, -18.105], [-7.979, 4.186, -16.316], [-11.917, 4.646, -16.306], [-1.058, 5.036, -16.306], [-1.196, 2.366, -16.262], [-14.491, 0.341, -16.23], [-3.679, 1.1, -16.197], [-5.964, 2.623, -16.138], [-10.087, 2.653, -16.17], [-14.28, 3.257, -16.159], [-3.601, 3.942, -16.124], [-8.045, 5.572, -14.228], [-12.064, 0.094, -14.128], [-6.019, 1.319, -14.087], [-9.999, 1.42, -14.108], [-14.072, 1.624, -14.064], [-16.055, 5.633, -14.045], [-1.943, 1.458, -14.019], [-3.983, 5.535, -14.012], [-8.023, 4.265, -12.131], [-12.028, 4.29, -12.127], [-6.036, 2.806, -12.09], [-10.019, 2.84, -12.1], [-1.997, 2.857, -12.012], [-16.041, 4.262, -12.017], [-14.033, 2.882, -11.99], [-4.018, 4.215, -11.979], [-8.031, 5.663, -10.087], [-10.027, 1.434, -10.072], [-12.014, 5.662, -10.071], [-6.039, 1.425, -10.051], [-2.004, 1.42, -10.023], [-14.022, 1.402, -10.025], [-4.028, 0.018, -10.015], [-16.046, 5.683, -10.02], [-10.026, 2.827, -8.04], [-8.035, 4.27, -8.047], [-6.035, 2.839, -8.034], [-12.023, 4.261, -8.041], [-14.03, 2.839, -8.028], [-2.007, 2.843, -8.021], [-4.022, 4.253, -8.023], [-16.045, 4.252, -8.023], [-14.047, 1.419, -6.02], [-10.033, 1.419, -6.02], [-6.02, 1.419, -6.02], [-2.007, 1.419, -6.02], [-12.04, 0.0, -6.02], [-8.027, 0.0, -6.02], [-4.013, 0.0, -6.02], [0.0, 0.0, -6.02], [-12.04, 4.257, -4.013], [-8.027, 4.257, -4.013], [-4.013, 4.257, -4.013], [0.0, 4.257, -4.013], [-10.033, 2.838, -4.013], [-6.02, 2.838, -4.013], [-2.007, 2.838, -4.013], [-14.047, 2.838, -4.013], [-10.033, 1.419, -2.007], [-6.02, 1.419, -2.007], [-2.007, 1.419, -2.007], [-14.047, 1.419, -2.007], [-8.027, 0.0, -2.007], [-4.013, 0.0, -2.007], [0.0, 0.0, -2.007], [-12.04, 0.0, -2.007], [-8.027, 4.257, 0.0], [-4.013, 4.257, 0.0], [0.0, 4.257, 0.0], [-12.04, 4.257, 0.0], [-6.02, 2.838, 0.0], [-2.007, 2.838, 0.0], [-14.047, 2.838, 0.0], [-10.033, 2.838, 0.0], [-6.02, 1.419, 2.007], [-2.007, 1.419, 2.007], [-14.047, 1.419, 2.007], [-10.033, 1.419, 2.007], [-4.013, 0.0, 2.007], [0.0, 0.0, 2.007], [-12.04, 0.0, 2.007], [-8.027, 0.0, 2.007], [-4.013, 4.257, 4.013], [0.0, 4.257, 4.013], [-12.04, 4.257, 4.013], [-8.027, 4.257, 4.013], [-2.007, 2.838, 4.013], [-14.047, 2.838, 4.013], [-10.033, 2.838, 4.013], [-6.02, 2.838, 4.013], [-2.007, 1.419, 6.02], [-14.047, 1.419, 6.02], [-10.033, 1.419, 6.02], [-6.02, 1.419, 6.02], [0.0, 0.0, 6.02], [-12.04, 0.0, 6.02], [-8.027, 0.0, 6.02], [-4.013, 0.0, 6.02], [0.0, 4.257, 8.028], [-12.04, 4.259, 8.034], [-4.016, 4.259, 8.035], [-6.025, 2.837, 8.028], [-2.01, 2.836, 8.031], [-8.032, 4.264, 8.045], [-14.047, 2.833, 8.036], [-10.033, 2.833, 8.037], [-6.024, 1.414, 10.032], [-0.008, 5.677, 10.033], [-12.044, 5.678, 10.043], [-2.011, 1.424, 10.044], [-4.015, 5.67, 10.054], [-10.037, 1.425, 10.058], [-14.051, 1.425, 10.059], [-8.03, 5.666, 10.076], [-6.01, 2.811, 12.043], [-0.007, 4.262, 12.038], [-4.016, 4.236, 12.059], [-12.063, 4.286, 12.068], [-2.018, 2.823, 12.067], [-14.06, 2.857, 12.068], [-10.048, 2.857, 12.066], [-8.024, 4.234, 12.097], [-5.998, 1.325, 14.005], [-12.079, 0.104, 14.035], [-16.043, 0.037, 14.014], [-2.037, 1.352, 14.043], [-10.02, 1.451, 14.075], [-8.04, 5.643, 14.12], [-4.0, 5.534, 14.14], [-14.084, 1.542, 14.142], [-6.061, 2.52, 16.073], [-0.117, 4.49, 16.074], [-12.094, 4.586, 16.114], [-1.899, 2.517, 16.159], [-10.415, 2.552, 16.204], [-4.019, 4.109, 16.222], [-14.082, 2.946, 16.246], [-7.542, 4.678, 16.323], [-0.826, 0.619, 17.963], [-11.554, 0.6, 18.057], [-6.204, 0.825, 18.067], [-6.136, 3.697, 18.31], [-11.604, 3.386, 18.316], [-0.738, 3.442, 18.315], [-8.922, 2.088, 18.266], [-3.513, 2.273, 18.308], [-14.242, 4.81, 18.308], [-9.001, 4.951, 18.365], [-3.619, 5.223, 18.377], [-14.252, 1.853, 18.414], [-12.721, 4.833, 20.491], [-2.01, 5.008, 20.395], [-7.424, 4.899, 20.496], [-12.761, 2.03, 20.488], [-2.015, 2.219, 20.496], [-7.397, 2.133, 20.413], [-15.385, 3.488, 20.539], [-4.692, 3.655, 20.54], [-10.102, 3.421, 20.503], [-10.136, 0.596, 20.452], [-15.484, 0.65, 20.423], [-4.766, 0.821, 20.424], [-11.312, 2.004, 22.679], [-0.596, 2.198, 22.723], [-5.991, 2.008, 22.637], [-11.329, 4.918, 22.71], [-0.641, 5.052, 22.657], [-5.896, 4.954, 22.725], [-13.994, 0.753, 22.663], [-3.238, 0.746, 22.64], [-8.609, 0.604, 22.679], [-8.628, 3.436, 22.684], [-13.942, 3.587, 22.744], [-3.207, 3.598, 22.745]]}, "structure_relaxed_in_r2scan": {"lattice_angstrom": [[0.0, 5.676, 0.0], [-16.053, 0.0, 0.0], [-7.199, 2.634, 43.208]], "species": ["Ga", "Ga", "Ga", "Ga", "Ga", "Ga", "Ga", "Ti", "Ga", "Ti", "Ti", "Ga", "Ga", "Ga", "Ga", "Ga", "Ti", "Ti", "Ga", "Ga", "Ga", "Ga", "Ge", "Ge", "Ge", "Ge", "Ge", "Ge", "Ge", "Ge", "Ge", "Ge", "Ge", "Ge", "Ge", "Ge", "Ge", "Ge", "Ge", "Ge", "Ge", "Ge", "Ge", "Ge", "Ge", "Ge", "Ge", "Ge", "Ge", "Ge", "Ge", "Ge", "Ge", "Ge", "Ge", "Ge", "Ge", "Ge", "Ge", "Ge", "Ge", "Ge", "Ge", "Ge", "Ge", "Ge", "Ge", "Ge", "Ge", "Ge", "Ge", "Ge", "Ge", "Ge", "Ge", "Ge", "Ge", "Ge", "Ge", "Ge", "Ge", "Ge", "Ge", "Ge", "Ge", "Ge", "Ge", "Ge", "Ge", "Ge", "Ge", "Ge", "Ge", "Ge", "Ge", "Ge", "Ge", "Ge", "Ge", "Ge", "Ge", "Ge", "Ge", "Ge", "Ge", "Ge", "Ge", "Ge", "Ge", "Ge", "Ge", "Ge", "Ge", "Ge", "Ge", "Ge", "Ge", "Ge", "Ge", "Ge", "Ge", "Ge", "Ge", "Ge", "Ge", "Ge", "Ge", "Ge", "Ge", "Ge", "Ge", "Ge", "Ge", "Ge", "Ge", "Ge", "Ge", "Ge", "Ge", "Ge", "Ge", "Ge", "Ga", "Ga", "Ga", "Ga", "Ga", "Ga", "Ga", "Ga", "Ga", "Ga", "Ga", "Ti", "Ti", "Ti", "Ga", "Ga", "Ga", "Ga", "Ga", "Ga", "Ga", "Ga", "Ga", "Ga", "Ga", "Ga", "Ga", "Ga", "Ga", "Ti", "Ti", "Ti", "Ga", "Ga", "Ga", "Ga", "Ga", "Ga", "Ga", "Ga", "Ga", "Ti", "Ti", "Ti"], "cartesian_positions_angstrom": [[-7.9, 5.348, -18.478], [-7.951, 2.438, -18.474], [-13.259, 5.132, -18.439], [-2.617, 2.222, -18.392], [-2.695, 5.159, -18.36], [-13.255, 2.166, -18.265], [-15.974, 0.709, -18.344], [-10.503, 3.783, -18.378], [-5.374, 0.99, -18.236], [-5.353, 3.879, -18.345], [-15.927, 3.538, -18.332], [-10.681, 0.902, -18.082], [-7.972, 4.201, -16.312], [-11.94, 4.65, -16.306], [-0.942, 4.908, -16.256], [-1.214, 2.334, -16.248], [-14.42, 0.354, -16.218], [-3.704, 1.123, -16.17], [-5.974, 2.648, -16.133], [-10.092, 2.682, -16.146], [-14.33, 3.281, -16.106], [-3.597, 3.96, -16.103], [-8.037, 5.579, -14.201], [-12.064, 0.08, -14.124], [-6.001, 1.318, -14.087], [-9.996, 1.424, -14.093], [-14.081, 1.598, -14.036], [-16.061, 5.607, -14.022], [-1.935, 1.428, -13.996], [-3.965, 5.543, -13.994], [-8.019, 4.255, -12.119], [-12.044, 4.28, -12.124], [-6.032, 2.799, -12.093], [-10.024, 2.844, -12.088], [-1.998, 2.847, -12.014], [-16.04, 4.245, -12.003], [-14.041, 2.858, -11.97], [-4.016, 4.208, -11.97], [-8.03, 5.666, -10.085], [-10.034, 1.429, -10.071], [-12.02, 5.655, -10.068], [-6.036, 1.424, -10.05], [-2.006, 1.412, -10.024], [-14.026, 1.39, -10.01], [-4.03, 0.016, -10.014], [-16.051, 5.678, -10.018], [-10.027, 2.827, -8.04], [-8.034, 4.268, -8.047], [-6.033, 2.841, -8.035], [-12.026, 4.256, -8.039], [-14.036, 2.84, -8.025], [-2.009, 2.839, -8.024], [-4.021, 4.252, -8.022], [-16.05, 4.252, -8.021], [-14.047, 1.419, -6.02], [-10.033, 1.419, -6.02], [-6.02, 1.419, -6.02], [-2.007, 1.419, -6.02], [-12.04, 0.0, -6.02], [-8.027, 0.0, -6.02], [-4.013, 0.0, -6.02], [0.0, 0.0, -6.02], [-12.04, 4.257, -4.013], [-8.027, 4.257, -4.013], [-4.013, 4.257, -4.013], [0.0, 4.257, -4.013], [-10.033, 2.838, -4.013], [-6.02, 2.838, -4.013], [-2.007, 2.838, -4.013], [-14.047, 2.838, -4.013], [-10.033, 1.419, -2.007], [-6.02, 1.419, -2.007], [-2.007, 1.419, -2.007], [-14.047, 1.419, -2.007], [-8.027, 0.0, -2.007], [-4.013, 0.0, -2.007], [0.0, 0.0, -2.007], [-12.04, 0.0, -2.007], [-8.027, 4.257, 0.0], [-4.013, 4.257, 0.0], [0.0, 4.257, 0.0], [-12.04, 4.257, 0.0], [-6.02, 2.838, 0.0], [-2.007, 2.838, 0.0], [-14.047, 2.838, 0.0], [-10.033, 2.838, 0.0], [-6.02, 1.419, 2.007], [-2.007, 1.419, 2.007], [-14.047, 1.419, 2.007], [-10.033, 1.419, 2.007], [-4.013, 0.0, 2.007], [0.0, 0.0, 2.007], [-12.04, 0.0, 2.007], [-8.027, 0.0, 2.007], [-4.013, 4.257, 4.013], [0.0, 4.257, 4.013], [-12.04, 4.257, 4.013], [-8.027, 4.257, 4.013], [-2.007, 2.838, 4.013], [-14.047, 2.838, 4.013], [-10.033, 2.838, 4.013], [-6.02, 2.838, 4.013], [-2.007, 1.419, 6.02], [-14.047, 1.419, 6.02], [-10.033, 1.419, 6.02], [-6.02, 1.419, 6.02], [0.0, 0.0, 6.02], [-12.04, 0.0, 6.02], [-8.027, 0.0, 6.02], [-4.013, 0.0, 6.02], [0.004, 4.255, 8.024], [-12.037, 4.257, 8.034], [-4.012, 4.257, 8.033], [-6.021, 2.84, 8.026], [-2.006, 2.838, 8.03], [-8.029, 4.262, 8.042], [-14.044, 2.837, 8.036], [-10.03, 2.835, 8.035], [-6.018, 1.407, 10.022], [0.0, 5.677, 10.026], [-12.033, 5.683, 10.042], [-1.999, 1.419, 10.04], [-4.007, 5.674, 10.045], [-10.031, 1.428, 10.054], [-14.041, 1.42, 10.052], [-8.023, 5.67, 10.068], [-6.0, 2.807, 12.025], [0.004, 4.263, 12.026], [-4.008, 4.228, 12.044], [-12.049, 4.294, 12.065], [-2.007, 2.826, 12.055], [-14.047, 2.869, 12.054], [-10.035, 2.865, 12.056], [-8.011, 4.234, 12.081], [-5.996, 1.322, 13.987], [-12.062, 0.121, 14.035], [-16.029, 0.039, 14.002], [-2.039, 1.36, 14.038], [-9.997, 1.471, 14.065], [-8.042, 5.643, 14.101], [-3.987, 5.542, 14.106], [-14.076, 1.547, 14.117], [-6.059, 2.531, 16.054], [-0.122, 4.5, 16.074], [-12.065, 4.598, 16.118], [-1.874, 2.472, 16.176], [-10.382, 2.547, 16.222], [-4.029, 4.154, 16.227], [-14.033, 2.943, 16.229], [-7.522, 4.719, 16.317], [-0.87, 0.624, 17.962], [-11.555, 0.587, 18.081], [-6.198, 0.845, 18.04], [-6.153, 3.71, 18.29], [-11.633, 3.375, 18.322], [-0.792, 3.469, 18.288], [-9.001, 1.994, 18.307], [-3.556, 2.29, 18.306], [-14.267, 4.773, 18.292], [-9.02, 4.896, 18.363], [-3.634, 5.256, 18.359], [-14.267, 1.865, 18.398], [-12.724, 4.863, 20.467], [-2.03, 4.981, 20.395], [-7.419, 4.948, 20.465], [-12.756, 2.043, 20.478], [-2.022, 2.142, 20.455], [-7.391, 2.148, 20.394], [-15.39, 3.469, 20.506], [-4.658, 3.668, 20.507], [-10.074, 3.407, 20.493], [-10.146, 0.581, 20.447], [-15.519, 0.625, 20.365], [-4.781, 0.833, 20.402], [-11.312, 2.067, 22.671], [-0.599, 2.175, 22.672], [-5.968, 2.058, 22.62], [-11.324, 4.921, 22.671], [-0.636, 4.955, 22.62], [-5.881, 4.926, 22.718], [-14.013, 0.776, 22.593], [-3.269, 0.745, 22.651], [-8.581, 0.573, 22.647], [-8.607, 3.401, 22.677], [-13.928, 3.624, 22.689], [-3.193, 3.59, 22.71]]}}], "notes_on_the_results": {"notes": ["at hole barriers under 0.02 eV the Fermi level is inside r²SCAN's own valence band, whose holes may hold the barrier up", "the search could add or remove atoms at the chemical potentials given, as if from a reservoir, and the interface energy includes what that gained; had the two crystals been their only source, with pure elements left over, the same cells would give 1.22 J/m², or less if those elements reacted in turn"]}, "run_times": ["structure search with the learned potential PET-MAD, 3 runs (186 to 188 atoms): 643 to 1,166 s each on 16 vCPUs (AMD EPYC).", "r²SCAN relaxation in our DFT code, 3 runs (186 to 188 atoms): 132 to 166 s each on 60 vCPUs (AMD EPYC, Intel Xeon).", "r²SCAN single point in our DFT code (188 atoms): 573 s on 60 vCPUs (AMD EPYC).", "r²SCAN single point in our DFT code, 2 runs (186 to 188 atoms): 129 to 200 s each on 60 vCPUs (Intel Xeon)."]}